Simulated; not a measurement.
{"material": "amorphous SiO₂/largely crystalline HfO₂ with an oxide layer of 75% P and 25% Li", "family": "dipole layers between amorphous silica and largely crystalline hafnia", "design": {"dopant": "Li", "codopant": "P", "share": 75}, "added_cations_1e14_per_cm2": {"Li": 1.81, "P": 5.44}, "method": "Learned potentials made this structure. NEP89 quenched the two films, and PET-MAD relaxed them, and then, with every mass set to 25 u, melted the middle of the stack at 5000 K, held it at 3200 K for 4.5 ps, cooled it to 1400 K in 9 ps and then to 100 K, and relaxed it. r²SCAN at 500 eV (PAW, Γ point, dipole correction) then relaxed it for up to 12 steps, towards 0.12 eV/Å. Atoms tagged 0 stayed where the potentials put them, and those tagged 2 moved as one body. The undoped stacks' and crystalline oxides' values were calculated beforehand in the DFT code, with the same PAW files. A threshold shift is the vacuum step of a blank, which is the same stack with a layer of HfO₂, less this stack's. In trials with P alone, no chain of bonds joined the silica to the hafnia in 3 of 16 cells. The shift of such a cell is that of two separate faces with the oxide between them, and not of a bonded gate stack.", "check_against_measurements": "This method missed its check: for six elements, differences between mean shifts were 0.32 V off, where 0.25 was allowed and predicting no change gives 0.44. That supports a large change's direction, and not its size. The other quantities are unchecked. No measured shift was compared for Li. No measured shift was compared for P.", "limits": "There is no silicon channel, gate metal or fixed charge, and the layer was put at the interface by hand. The potentials have no explicit long-range electrostatics. PET-MAD's energies favour large dipoles more than r²SCAN's do, so it probably exaggerates differences between layers. The slab's free faces can set its gap. The melt's height is fixed by an assumed volume for each oxide, which the added thickness mostly repeats.", "note": "This is one small glass. Its step scatters from glass to glass by 0.6 to 1.2 V, depending on the layer, so only the mean of many is a prediction. A state's shares are as the DFT code divides it among the atoms, and another division would give other shares.", "zero_of_the_shifts": "The blank only adds HfO₂ to HfO₂, which should shift nothing, yet its vacuum step lies 0.26 ± 0.05 V from that of the stack with no layer, for an unknown cause. So the zero of these shifts is unsure by about that much, and those from the blank were mostly more negative than the measured ones.", "threshold_shift_of_all_cells_V": {"mean": -0.681, "standard_error": 0.123, "cells": 127, "mean_from_the_stack_with_no_layer": -0.417}, "r2SCAN": {"vacuum_step_hafnia_less_silica_eV": -2.974, "slab_gap_eV": 2.246, "highest_filled_state_shares": {"O": 0.93, "Si": 0.04, "Hf": 0.0, "P": 0.0, "Li": 0.03}, "lowest_empty_state_shares": {"O": 0.43, "Si": 0.0, "Hf": 0.57, "P": 0.0, "Li": 0.0}, "threshold_shift_V": 1.33, "largest_force_left_eV_per_angstrom": 0.095, "dopants": {"Li": {"effective_coordination_number": 2.98, "oxygen_bond_angstrom": 1.938, "share_of_its_oxygens_on_Si": 0.29, "share_of_its_oxygens_on_Hf": 0.57}, "P": {"effective_coordination_number": 3.93, "oxygen_bond_angstrom": 1.535, "share_of_its_oxygens_on_Si": 0.18, "share_of_its_oxygens_on_Hf": 0.73}}, "Si_O_Si_bridges": 44, "oxygens_on_one_Si": 8, "O_O_bonds": 0}, "structure_from_the_learned_potentials": {"cell_angstrom": [10.5, 10.5, 29.0], "elements": "O Si Si O O Si Si O O Si O O Si O O O O O Si O O O O O O O O O Si O O Si O O O Si Si O O O Si O O O Si O O Si O O Si Si Si O Si O O O O Si O O Si Si Si O Si Si O O O O O O Hf O Hf Hf O O O O Hf Hf O Hf O O O O O O Hf Hf O O Hf Hf O O Hf O O Hf Hf O O O O Hf Hf O O Hf O O Hf O O O O O Hf O O Hf O Hf O Hf O O O O Hf O O O Hf O O O O Hf P Li P P O P O O Li O O O O O O P O O O O O P O O", "tags": "011101000001011010001111010101010000000011110111101000111001010111011001112211222121221112221211221122122221111211211122121212111222221211221121111111111111111111111111", "positions_angstrom": [[0.079, 10.281, 7.391], [8.435, 3.469, 12.251], [7.061, 5.742, 10.519], [0.732, 3.376, 9.483], [1.404, 2.57, 7.187], [7.075, 3.516, 8.772], [5.028, 10.358, 6.755], [2.867, 2.865, 5.077], [10.083, 4.404, 7.411], [9.795, 4.608, 5.799], [2.537, 8.238, 8.16], [8.542, 3.085, 9.276], [1.362, 2.436, 5.566], [8.43, 9.235, 11.608], [5.595, 0.744, 10.937], [9.0, 10.304, 5.232], [7.988, 7.038, 10.315], [5.268, 10.115, 8.335], [1.043, 3.939, 7.987], [8.203, 4.44, 5.448], [8.602, 9.248, 9.016], [5.612, 6.004, 11.203], [3.197, 4.909, 11.825], [1.178, 8.738, 10.13], [4.459, 1.349, 6.452], [9.787, 2.904, 11.565], [0.972, 0.906, 5.175], [3.613, 9.83, 10.333], [0.024, 10.211, 5.754], [2.219, 5.978, 16.022], [4.045, 9.175, 6.222], [5.889, 2.27, 11.326], [6.815, 3.069, 7.231], [0.403, 8.743, 5.232], [2.076, 5.134, 7.592], [9.358, 0.05, 8.443], [3.682, 5.298, 7.814], [0.218, 3.483, 5.039], [10.279, 6.094, 5.35], [7.656, 1.917, 5.113], [4.007, 5.934, 10.874], [10.254, 7.498, 12.692], [7.914, 4.816, 11.553], [4.843, 2.994, 12.31], [0.621, 7.326, 5.973], [3.97, 5.391, 9.372], [4.202, 5.005, 14.184], [5.154, 10.046, 9.947], [6.19, 8.848, 10.269], [2.228, 7.192, 5.762], [8.992, 8.368, 12.846], [4.264, 2.882, 5.923], [7.805, 0.562, 5.977], [8.265, 0.832, 7.522], [9.908, 2.576, 9.966], [5.995, 2.939, 9.844], [6.952, 5.116, 9.019], [6.435, 10.212, 5.973], [4.238, 3.925, 7.181], [2.57, 8.786, 10.95], [4.31, 6.599, 7.061], [1.072, 6.244, 9.734], [3.308, 7.849, 6.771], [3.714, 3.943, 13.039], [1.177, 7.562, 8.888], [9.935, 0.987, 9.638], [7.058, 3.302, 5.66], [7.79, 8.629, 10.266], [3.356, 7.386, 11.12], [5.545, 3.432, 5.044], [0.199, 7.421, 7.557], [7.302, 2.336, 12.148], [9.332, 6.934, 20.376], [2.12, 3.112, 19.403], [4.286, 3.666, 22.435], [0.404, 3.669, 23.91], [5.86, 1.836, 19.788], [3.291, 6.961, 18.645], [5.701, 5.421, 21.952], [3.172, 5.416, 22.147], [2.846, 0.165, 23.958], [8.672, 10.49, 16.358], [6.949, 1.916, 23.536], [0.086, 5.526, 19.67], [8.423, 5.417, 22.148], [6.95, 8.915, 23.536], [0.116, 4.774, 15.299], [2.203, 8.57, 18.024], [4.522, 7.183, 17.074], [8.095, 7.165, 23.959], [5.655, 3.669, 23.908], [5.699, 1.919, 21.95], [1.877, 1.732, 15.066], [1.701, 8.914, 23.537], [7.698, 7.359, 13.394], [9.881, 3.643, 20.239], [1.7, 5.415, 23.538], [4.287, 7.167, 22.437], [4.394, 2.476, 18.281], [7.361, 8.473, 15.609], [1.7, 1.916, 23.536], [0.404, 0.169, 23.909], [1.69, 0.708, 16.787], [9.538, 3.666, 22.436], [9.536, 7.168, 22.436], [0.404, 7.171, 23.912], [0.45, 1.92, 21.952], [7.226, 1.737, 18.202], [8.697, 3.51, 16.29], [8.444, 0.047, 18.57], [7.48, 5.668, 20.161], [3.173, 8.915, 22.148], [8.788, 3.892, 13.819], [4.099, 6.701, 15.203], [8.096, 0.165, 23.958], [4.413, 3.498, 20.38], [1.07, 9.389, 16.637], [8.723, 5.307, 18.604], [2.845, 7.163, 23.96], [3.172, 1.918, 22.147], [1.878, 0.17, 19.907], [8.422, 8.917, 22.148], [5.877, 9.092, 19.869], [2.846, 3.666, 23.961], [1.494, 6.951, 19.794], [9.536, 0.167, 22.434], [7.167, 0.213, 20.22], [0.689, 1.716, 19.876], [9.853, 1.778, 18.374], [4.285, 0.167, 22.435], [5.654, 0.171, 23.908], [0.451, 5.421, 21.953], [8.422, 1.918, 22.146], [5.654, 7.17, 23.911], [0.873, 9.03, 19.825], [0.451, 8.92, 21.952], [6.946, 9.263, 18.186], [8.86, 9.592, 13.993], [6.951, 5.415, 23.537], [5.701, 8.92, 21.953], [6.512, 7.101, 19.462], [9.811, 0.082, 20.333], [8.096, 3.665, 23.96], [8.531, 3.272, 18.345], [2.414, 9.649, 13.979], [6.493, 7.515, 17.424], [9.602, 3.55, 15.083], [1.333, 4.802, 16.379], [2.596, 2.982, 13.672], [8.758, 9.271, 15.494], [9.896, 8.333, 15.856], [10.235, 9.362, 18.217], [0.435, 6.379, 11.419], [5.324, 8.04, 14.107], [2.696, 8.422, 14.893], [6.345, 6.252, 15.34], [10.408, 2.295, 14.836], [4.215, 7.684, 20.173], [1.051, 10.194, 14.51], [3.576, 3.492, 19.068], [4.642, 0.202, 20.214], [3.323, 0.35, 14.215], [7.049, 3.704, 19.794], [2.276, 9.276, 12.503], [1.983, 3.442, 16.322], [6.684, 7.478, 14.53], [3.543, 4.921, 18.535], [0.696, 5.061, 17.746]]}, "structure_after_r2SCAN": {"cell_angstrom": [10.5, 10.5, 29.0], "elements": "O Si Si O O Si Si O O Si O O Si O O O O O Si O O O O O O O O O Si O O Si O O O Si Si O O O Si O O O Si O O Si O O Si Si Si O Si O O O O Si O O Si Si Si O Si Si O O O O O O Hf O Hf Hf O O O O Hf Hf O Hf O O O O O O Hf Hf O O Hf Hf O O Hf O O Hf Hf O O O O Hf Hf O O Hf O O Hf O O O O O Hf O O Hf O Hf O Hf O O O O Hf O O O Hf O O O O Hf P Li P P O P O O Li O O O O O O P O O O O O P O O", "tags": "011101000001011010001111010101010000000011110111101000111001010111011001112211222121221112221211221122122221111211211122121212111222221211221121111111111111111111111111", "positions_angstrom": [[0.079, 10.281, 7.391], [8.484, 3.398, 12.241], [7.105, 5.689, 10.546], [0.754, 3.361, 9.481], [1.404, 2.57, 7.187], [7.102, 3.482, 8.771], [5.028, 10.358, 6.755], [2.867, 2.865, 5.077], [10.083, 4.404, 7.411], [9.795, 4.608, 5.799], [2.537, 8.238, 8.16], [8.571, 3.063, 9.276], [1.362, 2.436, 5.566], [8.436, 9.219, 11.564], [5.672, 0.644, 10.935], [9.0, 10.304, 5.232], [8.03, 6.99, 10.338], [5.268, 10.115, 8.335], [1.043, 3.939, 7.987], [8.203, 4.44, 5.448], [8.62, 9.22, 8.99], [5.651, 5.914, 11.24], [3.242, 4.8, 11.827], [1.208, 8.696, 10.139], [4.459, 1.349, 6.452], [9.838, 2.855, 11.56], [0.972, 0.906, 5.175], [3.657, 9.751, 10.363], [0.024, 10.211, 5.754], [2.315, 5.766, 16.099], [4.045, 9.175, 6.222], [5.948, 2.177, 11.306], [6.815, 3.069, 7.231], [0.403, 8.743, 5.232], [2.076, 5.134, 7.592], [9.358, 0.05, 8.443], [3.682, 5.298, 7.814], [0.218, 3.483, 5.039], [10.279, 6.094, 5.35], [7.656, 1.917, 5.113], [4.052, 5.831, 10.874], [10.277, 7.464, 12.658], [7.962, 4.763, 11.583], [4.884, 2.87, 12.292], [0.621, 7.326, 5.973], [4.008, 5.322, 9.367], [4.202, 4.813, 14.193], [5.184, 9.976, 9.934], [6.208, 8.755, 10.208], [2.228, 7.192, 5.762], [9.006, 8.324, 12.773], [4.264, 2.882, 5.923], [7.805, 0.562, 5.977], [8.265, 0.832, 7.522], [9.94, 2.551, 9.955], [6.038, 2.862, 9.837], [6.971, 5.074, 9.048], [6.435, 10.212, 5.973], [4.238, 3.925, 7.181], [2.615, 8.68, 10.926], [4.31, 6.599, 7.061], [1.069, 6.218, 9.712], [3.308, 7.849, 6.771], [3.736, 3.782, 13.007], [1.181, 7.542, 8.877], [9.945, 0.959, 9.649], [7.058, 3.302, 5.66], [7.811, 8.579, 10.225], [3.398, 7.282, 11.092], [5.545, 3.432, 5.044], [0.199, 7.421, 7.557], [7.352, 2.267, 12.138], [9.462, 6.616, 20.354], [2.263, 2.794, 19.374], [4.446, 3.337, 22.398], [0.565, 3.34, 23.872], [5.994, 1.519, 19.739], [3.392, 6.663, 18.576], [5.862, 5.092, 21.915], [3.332, 5.087, 22.11], [3.006, -0.164, 23.92], [8.742, 10.29, 16.356], [7.11, 1.586, 23.498], [0.207, 5.204, 19.644], [8.584, 5.087, 22.11], [7.111, 8.586, 23.498], [0.245, 4.554, 15.282], [2.293, 8.281, 17.969], [4.648, 6.928, 17.045], [8.256, 6.836, 23.922], [5.815, 3.34, 23.87], [5.859, 1.59, 21.913], [1.963, 1.521, 15.026], [1.861, 8.585, 23.5], [7.687, 7.321, 13.277], [10.029, 3.315, 20.218], [1.861, 5.086, 23.501], [4.448, 6.837, 22.399], [4.522, 2.172, 18.233], [7.395, 8.329, 15.537], [1.861, 1.586, 23.498], [0.565, -0.16, 23.872], [1.772, 0.451, 16.757], [9.698, 3.337, 22.398], [9.697, 6.839, 22.398], [0.564, 6.842, 23.874], [0.61, 1.591, 21.915], [7.348, 1.422, 18.167], [8.824, 3.272, 16.266], [8.569, -0.265, 18.538], [7.603, 5.33, 20.149], [3.333, 8.586, 22.11], [8.87, 3.76, 13.824], [4.167, 6.514, 15.168], [8.256, -0.164, 23.921], [4.551, 3.183, 20.344], [1.16, 9.137, 16.574], [8.839, 4.982, 18.6], [3.006, 6.834, 23.923], [3.332, 1.589, 22.109], [2.006, -0.152, 19.866], [8.583, 8.588, 22.11], [6.0, 8.767, 19.822], [3.007, 3.336, 23.924], [1.605, 6.634, 19.736], [9.697, -0.162, 22.397], [7.296, -0.106, 20.184], [0.829, 1.399, 19.832], [9.98, 1.474, 18.345], [4.446, -0.162, 22.397], [5.814, -0.159, 23.871], [0.612, 5.092, 21.916], [8.583, 1.588, 22.108], [5.814, 6.84, 23.874], [0.997, 8.713, 19.761], [0.611, 8.59, 21.914], [7.11, 8.906, 18.168], [8.892, 9.504, 13.968], [7.112, 5.086, 23.5], [5.862, 8.59, 21.915], [6.645, 6.771, 19.467], [9.954, -0.239, 20.298], [8.257, 3.336, 23.923], [8.653, 2.95, 18.3], [2.475, 9.446, 13.971], [6.627, 7.215, 17.348], [9.706, 3.348, 15.043], [1.447, 4.549, 16.366], [2.632, 2.78, 13.617], [8.806, 9.104, 15.445], [9.93, 8.144, 15.779], [10.343, 9.061, 18.167], [0.362, 6.34, 11.352], [5.321, 7.927, 14.072], [2.726, 8.21, 14.898], [6.405, 6.107, 15.197], [10.498, 2.092, 14.772], [4.324, 7.368, 20.107], [1.106, 9.996, 14.472], [3.713, 3.183, 19.032], [4.776, -0.117, 20.185], [3.405, 0.12, 14.246], [7.18, 3.367, 19.78], [2.359, 9.087, 12.51], [2.13, 3.206, 16.273], [6.701, 7.378, 14.435], [3.675, 4.615, 18.509], [0.793, 4.713, 17.737]]}, "run_times": ["melt and quench of 2 cells with the learned potential PET-MAD, 64 runs (168 atoms): 2,181 to 4,657 s each on 4 vCPUs (AMD EPYC, Intel Xeon).", "r²SCAN relaxation, 128 runs (168 atoms): 106 to 568 s each on 16 vCPUs (AMD EPYC, Intel Xeon).", "HSE06 single point, 4 runs (168 atoms): 390 to 736 s each on 16 vCPUs (AMD EPYC, Intel Xeon)."]}